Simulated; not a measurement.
{"formula": "Li2RuBr6", "space_group": "P-31m", "property": "magnetocrystalline anisotropy and orbital moments", "method": {"name": "r²SCAN with spin–orbit coupling, in the projected form, by second variation, and then self-consistently", "program": "dft", "known_error": "Our tests hardly cover such a crystal, and so don't give its error. r²SCAN has no unique form for spins that can tilt. On 60 random magnets with small cells, in the DFT code but with older PAW data and coarser k-meshes, the spin–orbit part in its multicollinear form, which we trust less, differed from the projected form's by a median of 21%, and had the other sign for 6."}, "notes": ["These values belong to the calculated collinear order, which may well not be the real one, and another order would have others.", "With 4d and 5d ions we have set three insulators against measurements, whose sizes are uncertain by a factor of two or three. For SrRu₂O₆ and NaOsO₃ r²SCAN gave the measured easy axis, but a smaller size, by up to about five times, or fifteen with canting left out. For (NH₄)₂ReF₆, with rubidium standing in for its ammonium, it gave about twice the size that a powder's susceptibility suggests, and the other sign.", "The anisotropy is for 0 K, and includes the dipolar energy. We haven't tested the orbital moments against measurements.", "The remaining notes are on the crystal's structure and ground state.", "Without a U, the gap in r²SCAN+rVV10 of a compound with moments on an open d shell can be several times too narrow.", "r²SCAN+rVV10 can choose the wrong magnetic order, or give one to a crystal that really has none."], "caution": "The crystal's structure or ground state is in some doubt; see the notes after the results.", "structure": {"cell": {"a": 6.502, "c": 6.132}, "sites": [["Li", "2c", "1/3", "2/3", 0], ["Ru", "1a", 0, 0, 0], ["Br", "6k", 0.3124, 0, 0.237]], "relaxed_in": "r²SCAN+rVV10", "starting_structure": "a calculated one, made by putting other elements into a structure from the Materials Project or the Crystallography Open Database and relaxing it with the learned potential PET-OMat"}, "values": {"anisotropy_constant_MJ_per_m3": 0.38, "anisotropy_energy_meV_per_magnetic_atom": 0.53, "easy_axis": "[−0.02 0 1]", "hard_axis": "[120]", "direction_is_clear_of_the_known_error": null, "orbital_moments_μB": {"spins along [−0.02 0 1]": {"Ru": 0.188, "Br": 0.01}, "spins along [1 0 0.02]": {"Ru": 0.191, "Br": 0.009}}}, "ground_state": {"method": "r²SCAN+rVV10", "program": "dft", "energy_above_hull_meV_per_atom": 0, "magnetic_order": "antiferromagnetic"}, "notes_on_the_results": {"notes": ["In the calculated order, spins are opposed in all of the Ru–Ru pairs at 6.13 Å and in 2/3 at 6.50 Å. The real crystal's pattern can be another.", "These values may be far off, even in sign, since it is an insulator whose Ru has 3 of one spin's d orbitals, and 1 of the other's, over 80% full. If its 4d or 5d ion has four d electrons, as its orbitals' occupations suggest, spin–orbit coupling may really cancel the moment.", "Spin–orbit coupling is added to the collinear state by second variation, and then self-consistently. In r²SCAN the spin moments within atomic spheres are Ru ±1.40, Br ±0.03 μB. Without spin–orbit coupling, and on a rough k-mesh, the gap is about 0.3 eV. With the coupling, the narrowest in the self-consistent runs is 0.27 eV.", "The easiest direction comes out as [−0.02 0 1]. Spins along [1 0 0.02] cost 0.53 meV per magnetic atom more, and along [120], the hardest, 7.91. The barrier between the first two is K = 0.38 MJ/m³, to within about 0.02 from the k-points and their smearing. The order has less symmetry than the crystal, and this is for the domain whose spins are reversed by the shortest step along [110] and kept by that along a.", "In meV per magnetic atom, the energy along [1 0 0.02] less that along [−0.02 0 1] is made of +0.51 from spin–orbit coupling in second variation, +0.02 from making it self-consistent and +0.00 from the dipolar fields between the atoms (without a sample's shape). Half the change in each element's spin–orbit energy is Li +0.00, Ru +0.18, Br +0.30. That splits what two elements cause together equally between them, and would add up to the first part if second order were exact.", "Orbital moments are means over a site's atoms, projected on orthogonalised (Löwdin) atomic orbitals, in second variation, and positive where parallel to the atom's spin.", "The dipolar part is summed over the spin density of the run without spin–orbit coupling. It leaves out each atom's field on itself, taking an atom to be all the points that lie nearest to it.", "In its projected form, r²SCAN sees the spin density only along the direction that is being tested, so a tilt of the spins away from that direction has no exchange field.", "The finest k-mesh has 288 points, with a smearing of 0.05 eV. The directions are compared by their free energies at that smearing. The PAW data and the cutoff, of 495 eV, are the defaults of the DFT code.", "The remaining notes are on the crystal's structure and ground state.", "In its magnetic order, a distortion strains the crystal by up to 0.5% and shifts atoms by up to 0.01 Å, which is averaged out in the structure that is given.", "The ground state leaves out spin–orbit coupling, which is strong on Ru, and can change or remove the moments, and with them the order and any gap."]}, "run_times": {"this_property": ["r²SCAN single point (18 atoms, 36 k-points, spin-polarised): 44 s on 16 vCPUs (Intel Xeon).", "NumPy and SciPy, dipolar sum over the spin density: 15 s on 16 vCPUs (Intel Xeon).", "r²SCAN single point with force-theorem magnetic anisotropy, continued from the converged state (18 atoms, 36 k-points, 288-point k-mesh for the non-self-consistent bands, spin-polarised): 3.5 min on 16 vCPUs (Intel Xeon).", "r²SCAN+SOC single point, 4 runs (18 atoms, 288 k-points, non-collinear): 1.7 to 3.2 min each on 16 vCPUs (Intel Xeon), summing to 8.9 min.", "Together these used 3.6 vCPU-hours."]}}